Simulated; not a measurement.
{"formula": "Mn2O(PO4)", "space_group": "Pnma", "property": "band gap and magnetic moments under pressure", "method": {"name": "r²SCAN+U (U = 1.7 eV on Mn), from cells of slightly less and more volume with the shape and atoms relaxed, at 0 K", "program": "dft", "known_error": "In our tests of r²SCAN on nine mostly stiff crystals without moments, the gap's dE/d ln V was on average 1.0 eV from the measured one and its dE/dP 7 meV per GPa, though a soft crystal's error per GPa can be many times that, and those tests say nothing of a magnet's slopes."}, "notes": ["The remaining notes are on the crystal's structure and ground state.", "In our tests on oxides, the gap in r²SCAN with a U missed measured ones by 0.5 eV on average, and was about as often too wide as too narrow.", "r²SCAN+U can choose the wrong magnetic order, or give one to a crystal that really has none."], "caution": "The crystal's structure or ground state is in some doubt; see the notes after the results.", "values": {"gap_slope_with_pressure_meV_per_GPa": -34.5, "gap_slope_with_log_volume_eV": 3.57, "least_direct_gap_slope_with_log_volume_eV": 3.57, "log_moment_slope_with_log_volume": 0.05, "hydrostatic_bulk_modulus_GPa": 104}, "structure": {"cell": {"a": 7.651, "b": 6.343, "c": 7.815}, "sites": [["Mn", "4a", 0, 0, 0], ["Mn", "4c", 0.1436, 0.25, 0.3234], ["P", "4c", 0.3647, 0.25, 0.8336], ["O", "4c", 0.0195, 0.25, 0.5483], ["O", "4c", 0.1906, 0.25, 0.9306], ["O", "4c", 0.408, 0.25, 0.391], ["O", "8d", 0.1322, 0.5519, 0.2154]], "relaxed_in": "r²SCAN+U (U = 1.7 eV on Mn)", "starting_structure": "a calculated one from the Materials Project"}, "ground_state": {"method": "r²SCAN+U", "program": "dft", "energy_above_hull_meV_per_atom": 1, "band_gap_eV": 0.82, "magnetic_order": "ferromagnetic", "kind_of_order_is_decided_in_this_method": false}, "notes_on_the_results": {"notes": ["With 2% less and more volume (steps of 0.02 in ln V), and the shape and atoms relaxed, in the same magnetic order, the pressure changes by +2.17 and −1.97 GPa, which is a bulk modulus of 104 GPa. Each 1% of volume changes a by 0.62%, b by 0.09% and c by 0.29%.", "The r²SCAN+U gap changes by −74 meV when squeezed and by +69 meV when stretched, so dE/d ln V is 3.57 eV and dE/dP is −34.5 meV per GPa.", "The least direct gap changes by −75 meV when squeezed and by +68 meV when stretched, so its dE/d ln V is 3.57 eV and its dE/dP is −34.5 meV per GPa.", "The integral of the spin density's size, which is 1.15 μB per atom, changes by −0.11% when squeezed and by +0.11% when stretched, so d ln m/d ln V is 0.05. The net moment doesn't change.", "The remaining notes are on the crystal's structure and ground state.", "The magnetic order is undecided, since the lowest states are too close to rank with confidence.", "The gap depends on the order: in r²SCAN+U and on the same k-points, another state, with a net moment of 4.0 μB per formula unit, has a gap that is 0.35 eV wider."]}, "run_times": {"this_property": ["r²SCAN+U relaxation in a fixed cell, 8 runs (32 atoms, 96 k-points, spin-polarised): from 30 s (2 steps) to 1.8 min (5 steps) on 16 vCPUs, summing to 7.7 min.", "r²SCAN+U single point with band energies, 3 runs (32 atoms, 96 k-points, spin-polarised): from 25 s to 34 s (both of those: bands at 47 k-points) on 16 vCPUs (AMD EPYC), summing to 89 s.", "Together these used 2.4 vCPU-hours."]}}